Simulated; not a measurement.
{"formula": "C11H18O3", "space_group": "P2_1", "property": "spin–orbit splittings at the band edges", "method": {"name": "r²SCAN with spin–orbit coupling", "program": "dft", "known_error": "In our tests on 11 semiconductors with no atom heavier than tellurium, r²SCAN's split-off energies were typically 5% under the measured ones (in Carrier and Wei, arXiv:cond-mat/0403409), while its gaps are usually too narrow, and its spin splittings have had only one test against measurement (Sakano et al., arXiv:1205.3005)."}, "notes": ["The bands, and so the gap, were made self-consistent with spin–orbit coupling, with no atom moved.", "Coordinates of k are in the reciprocal axes of the conventional cell.", "The remaining notes are on the crystal's structure and ground state.", "In a crystal of molecules, the gap in r²SCAN+rVV10 was typically 35 to 45% narrower than by G₀W₀ in our tests."], "values": {"r²SCAN_gap_without_the_coupling_eV": 4.68, "r²SCAN_gap_with_the_coupling_eV": 4.68, "valence_top_at": "zone-boundary point k = (0, 0, 0.5)", "conduction_bottom_at": "zone-boundary point k = (0.5, 0, 0)", "valence_spin_splitting_meV": 0, "valence_spin_splitting_coefficient_α_eV_Å": "under 0.05", "conduction_spin_splitting_meV": 0, "conduction_spin_splitting_coefficient_α_eV_Å": "under 0.05"}, "structure": {"cell": {"a": 7.527, "b": 6.415, "c": 10.759, "beta": 93.26}, "sites": [["C", "2a", 0.0131, 0.0153, 0.367], ["C", "2a", 0.1837, 0.1998, 0.13], ["C", "2a", 0.2065, 1, 0.3332], ["C", "2a", 0.2342, 0.2484, 0.9137], ["C", "2a", 0.2385, 0.3983, 0.3278], ["C", "2a", 0.2401, 0.0222, 0.9499], ["C", "2a", 0.2588, 0.3578, 0.0404], ["C", "2a", 0.2698, 0.1928, 0.2609], ["C", "2a", 0.2938, 0.9327, 0.5603], ["C", "2a", 0.334, 0.9562, 0.4424], ["C", "2a", 0.3656, 0.3087, 0.8181], ["H", "2a", -0.0043, 0.1282, 0.4411], ["H", "2a", 0.035, 0.3649, 0.6012], ["H", "2a", 0.0734, 0.5635, 0.7127], ["H", "2a", 0.0396, 0.2221, 0.1311], ["H", "2a", 0.0976, 0.4406, 0.3217], ["H", "2a", 0.0963, 0.2765, 0.8782], ["H", "2a", 0.1588, 0.9461, 0.5892], ["H", "2a", 0.2187, 0.65, -0.0059], ["H", "2a", 0.2179, 0.8674, 0.2697], ["H", "2a", 0.2823, 0.3867, 0.426], ["H", "2a", 0.311, 0.5257, 0.2866], ["H", "2a", 0.3383, 0.2261, 0.7306], ["H", "2a", 0.3564, 0.4758, 0.7996], ["H", "2a", 0.4021, 0.3782, 0.0642], ["H", "2a", 0.3948, 0.8971, 0.6328], ["H", "2a", 0.4133, 0.1741, 0.2512], ["H", "2a", 0.4726, 0.9403, 0.4195], ["H", "2a", 0.502, 0.274, 0.8522], ["O", "2a", 0.1674, 0.5478, 0.049], ["O", "2a", 0.2131, 0.9994, 0.0706], ["O", "2a", 0.2672, 0.8704, 0.8858]], "relaxed_in": "r²SCAN+rVV10", "starting_structure": "a measured one from the Crystallography Open Database"}, "ground_state": {"method": "r²SCAN+rVV10", "program": "dft", "energy_above_hull_meV_per_atom": 136, "magnetic_order": "none"}, "notes_on_the_results": {"notes": ["Without the coupling, neither edge is a threefold level that lies clear of the other bands, so no split-off energy is given.", "Spins at the valence edge: the band's two branches lie within 1 meV of each other. Near the zone-boundary point k = (0, 0, 0.5) they have no splitting that is linear in k, or one with a coefficient under 0.05 eV Å.", "Spins at the conduction edge: the band's two branches lie within 1 meV of each other. Near the zone-boundary point k = (0.5, 0, 0) they have no splitting that is linear in k, or one with a coefficient under 0.05 eV Å.", "The remaining notes are on the crystal's structure and ground state.", "Its volume ends 6% smaller than in the measured structure from which it began. The calculation leaves out thermal and zero-point expansion."]}, "run_times": {"this_property": ["r²SCAN single point, 2 runs (64 atoms): 19 s (18 k-points) and 28 s (80 k-points) on 16 vCPUs (Intel Xeon).", "r²SCAN single point with band energies, 2 runs (64 atoms, 18 k-points): 27 s (bands at 73 k-points) and 33 s (bands at 35 k-points) on 16 vCPUs (Intel Xeon).", "r²SCAN+SOC single point with band energies (64 atoms, 18 k-points, with a search for the band edges over many further k-points): 3.0 min on 16 vCPUs (Intel Xeon).", "Together these used 76 vCPU-minutes."]}}